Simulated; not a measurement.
{"material": "amorphous Si₉₀Ba₁₀ oxide", "nominal_atomic_percent": {"Ba": 3.45, "O": 65.52, "Si": 31.03}, "how_its_cells_were_made": "The learned potential PET-MAD-S 1.6 cooled 6 melts of about 100 atoms (starting temperature 4300 to 4500 K) at 94 to 98 K/ps, with its pressure corrected to DFT's, to 45% of their starting temperature, and then to 300 K in a few ps. VASP, in r²SCAN+rVV10 without spin, then relaxed each glass's atoms and volume at 0 K. Springs kept the hot anions from pairing. So fast a quench leaves more disorder than a real glass has, and the composition may really crystallise or unmix.", "cell": "Number 6 of 6. One cell's values scatter about the glass's.", "atoms_in_the_cell": {"Ba": 4, "O": 66, "Si": 31}, "structure": {"method": "A learned potential's quench, last relaxed in r²SCAN+rVV10 by our DFT code.", "cubic_cell_side_angstrom": 11.409, "positions_angstrom": {"Ba": [[0.61, 3.7, 5.21], [2.1, 10.27, 5.67], [7.21, 4.9, 10.74], [1.08, 9.82, 10.63]], "O": [[0.44, 7.01, 5.27], [4.34, 5.13, 10.11], [6.84, 4.12, 4.39], [2.85, 6.04, 0.65], [3.35, 7.59, 10.01], [5.33, 6.93, 0.35], [9.78, 8.18, 1.2], [1.92, 1.5, 0.26], [9.87, 0.87, 6.86], [2.2, 5.79, 3.8], [6.32, 11.18, 10.25], [4.66, 4.88, 3.05], [2.18, 8.48, 3.9], [8.35, 4.22, 6.59], [5.65, 4.39, 6.74], [8.38, 8.7, 7.87], [6.62, 7.25, 6.44], [5.87, 10.85, 4.07], [7.75, 10.9, 2.14], [10.01, 3.39, 11.14], [2.2, 9.18, 8.23], [10.27, 3.31, 2.45], [7.81, 1.22, 11.38], [6.83, 2.15, 6.2], [4.16, 7.35, 7.53], [7.47, 9.57, 5.63], [4.86, 9.42, 11.37], [3.18, 1.2, 2.56], [4.88, 9.06, 5.7], [10.52, 5.46, 6.74], [6.04, 8.93, 2.18], [3.42, 4.11, 5.26], [6.02, 1.64, 8.74], [8.64, 5.77, 8.77], [0.43, 6.86, 0.1], [10.9, 7.88, 7.64], [8.24, 0.14, 8.77], [0.72, 1.56, 2.66], [7.42, 8.35, 11.38], [9.83, 0.88, 1.65], [0.84, 1.37, 5.84], [10.25, 3.67, 8.46], [10.5, 10.26, 8.55], [10.47, 1.29, 9.47], [4.73, 9.55, 8.84], [5.3, 0.05, 1.67], [1.52, 10.65, 1.48], [10.11, 1.5, 4.33], [3.18, 4.43, 7.79], [9.19, 7.49, 5.67], [9.84, 5.57, 1.2], [8.12, 2.61, 9.49], [5.64, 11.32, 6.67], [3.15, 2.72, 9.7], [11.05, 10.47, 5.27], [5.54, 2.43, 2.9], [9.18, 10.4, 0.01], [4.45, 6.54, 5.06], [0.74, 4.4, 0.93], [1.73, 4.99, 9.96], [4.48, 2.15, 0.45], [4.28, 2.16, 6.86], [6.93, 4.39, 1.7], [9.77, 8.31, 10.05], [3.65, 0.12, 10.26], [0.16, 6.96, 2.72]], "Si": [[9.73, 2.74, 9.67], [10.53, 1.72, 2.8], [1.31, 7.21, 3.88], [3.72, 5.38, 4.23], [3.98, 6.48, 10.99], [4.16, 3.76, 6.67], [5.04, 7.51, 6.19], [4.65, 1.5, 1.95], [3.09, 4.3, 9.39], [5.74, 1.44, 7.16], [10.86, 0.59, 5.57], [7.93, 8.22, 6.39], [1.81, 0.76, 1.76], [6.97, 3.75, 5.95], [6.24, 10.51, 2.54], [8.57, 0.19, 0.93], [10.54, 4.1, 1.08], [3.32, 1.62, 10.86], [7.27, 1.07, 9.74], [6.07, 3.99, 2.94], [9.34, 4.83, 7.73], [4.92, 10.49, 10.14], [3.55, 8.44, 8.58], [9.86, 8.76, 8.49], [8.97, 8.82, 11.36], [10.75, 6.92, 1.36], [9.77, 0.3, 8.35], [1.42, 5.56, 0.04], [5.92, 8.43, 0.64], [10.62, 7.02, 6.29], [6.01, 10.23, 5.54]]}}, "density": {"method": "The volume that VASP's r²SCAN+rVV10 gave after the learned potential's quench.", "known_error": "It was 4% from the measured density (root mean square) in 45 oxide glasses and dense films.", "g_per_cm3": 2.77}, "thermal_conductivity": {"method": "Calculated by the harmonic theory of Allen and Feldman, in r²SCAN+rVV10 without spin, by our plane-wave PAW DFT code. That relaxed the cell's atoms again at its volume, to 0.003 eV/Å, and found its force constants by perturbation theory, at 500 eV and Γ. They were interpolated to 4×4×4 wavevectors, with the long-ranged forces of the Born charges. A mode's diffusivity sums its couplings to the others by the heat flux, and we gave that sum's delta function a Gaussian's standard deviation of 1.4 meV, which is four spacings of the lower half of the modes. The modes have Bose–Einstein statistics, and the structure is frozen at every temperature. Anharmonicity, the long free paths of sound waves, any electrons' heat and a film's interfaces are left out.", "known_error": "It usually reads low, and it failed its check on films. For about 55 bulk oxide glasses at room temperature, it gave a median 0.8 of the measured value, and 0.65 to 1.1 for eight in ten. About a quarter of those were measured as diffusivities, which we multiplied by our own heat capacities. For 19 oxide and nitride films the median was 0.8 too, but that range was 0.5 to 1.6, and it predicted the changes between one laboratory's films no better than assuming none. In–Zn and In–Ga–Zn oxides read 0.45 to 0.75, and no oxide of Hf or Zr could be checked. Other temperatures are nearly unchecked, and the cold values can be much lower still, as Si₃N₄'s was at 100 K.", "at_300_k_w_per_m_k": 0.805, "along_x_y_and_z_at_300_k_w_per_m_k": [0.709, 0.84, 0.865], "by_temperature_w_per_m_k": {"100 K": 0.402, "150 K": 0.555, "200 K": 0.664, "250 K": 0.744, "300 K": 0.805, "400 K": 0.89, "500 K": 0.944, "600 K": 0.98}}, "dielectric_response": {"method": "Perturbation theory in r²SCAN+rVV10 by our DFT code, on a shifted 2×2×2 mesh, with the ions' part from the harmonic modes at Γ. One soft mode can dominate that part in a cell.", "known_error": "These weren't themselves checked against measurements. In 356 oxide cells both constants were a median 2% above those of a method in VASP, whose static constant erred by about 25% against measured oxides. That one was 1.6 to 1.8 times too high for five of nine films with much La or Zr, and only 0.4 to 0.6 of the four highest measured constants, those of Nb₂O₅, SrTa₂O₆, LaLuO₃ and a bismuth borate.", "electronic_dielectric_constant": 2.34, "static_dielectric_constant": 5.91, "mean_born_charges_e": {"Ba": 2.57, "O": -1.65, "Si": 3.18}}, "run_times": ["r²SCAN+rVV10 relaxation, perturbation theory with a field and Allen–Feldman sums in our DFT code (101 atoms): 439 s on 16 vCPUs (AMD EPYC)."]}